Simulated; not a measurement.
{"formula": "Bi2Te2BrCl", "space_group": "P3m1", "property": "band gap", "method": {"name": "HSE06, without phonons or spin–orbit coupling, but for the values that name the coupling", "program": "dft", "known_error": "In our tests on 56 compounds of Tl, Pb or Bi, HSE06 without spin–orbit coupling missed the measured gap by 0.5 eV on average, and was usually too wide."}, "notes": ["HSE06's band edges were sought on its k-mesh, at points where the ground state's bands lie at or near their edges, and where its own levels pointed to a narrower gap. So a place that symmetry doesn't fix is usually taken from those bands, and is only rough.", "The change that spin–orbit coupling makes to the gap is from HSE06 made self-consistent with it.", "The gap with the coupling is the one to compare with measurement.", "In our tests on 16 gaps under 4 eV, HSE06 with the coupling was 0.2 eV narrower than measured on average, and it can be 1 eV narrower in an ionic crystal.", "Coordinates of k are in the reciprocal axes of the conventional cell.", "The remaining notes are on the crystal's structure and ground state.", "The ground state's two gaps alone don't show whether spin–orbit coupling has inverted the bands."], "structure": {"cell": {"a": 4.269, "c": 12.949}, "sites": [["Bi", "1a", 0, 0, 0], ["Bi", "1b", "1/3", "2/3", 0.486], ["Te", "1a", 0, 0, 0.3516], ["Te", "1b", "1/3", "2/3", 0.8655], ["Br", "1c", "2/3", "1/3", 0.6312], ["Cl", "1c", "2/3", "1/3", 0.1282]], "relaxed_in": "r²SCAN+rVV10", "starting_structure": "a calculated one from the Open Quantum Materials Database"}, "values": {"band_gap_eV": 1.73, "gap_type": "indirect, but nearly direct", "valence_top_at": "near k = (0.04, 0.02, 0)", "conduction_bottom_at": "Γ", "least_direct_gap_eV": 1.75, "least_direct_gap_at": "Γ", "band_gap_with_spin_orbit_eV": 0.68, "gap_type_with_spin_orbit": "indirect", "least_direct_gap_with_spin_orbit_eV": 0.71}, "ground_state": {"method": "r²SCAN+rVV10", "program": "dft", "energy_above_hull_meV_per_atom": 0, "band_gap_eV": 1.44, "band_gap_with_spin_orbit_eV": 0.53, "magnetic_order": "none"}, "notes_on_the_results": {"notes": ["At their nearest, the two edges' k-points lie 0.09 Å⁻¹ apart."]}, "run_times": {"this_property": ["HSE06 single point with band energies, 2 runs (6 atoms): 9 s (72 k-points, bands at 1 k-point) and 31 s (144 k-points, bands at 3 k-points) on 16 vCPUs (AMD EPYC).", "HSE06+SOC single point with band energies (6 atoms, 72 k-points, bands at 3 k-points): 4.2 min on 16 vCPUs (AMD EPYC).", "Together these used 78 vCPU-minutes."]}}